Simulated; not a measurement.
{"formula": "TiSn2Se6", "space_group": "C2/m", "property": "Bader charges", "method": {"name": "r²SCAN+rVV10, with Bader's analysis of the density", "program": "our DFT code", "known_error": "In our tests on over 100 crystals, our DFT code's and VASP's mean charges of an element differed by 0.01 e in the median, and by about 0.3 e at most, in perchlorates, where our DFT code's match a calculation with all the electrons."}, "notes": ["Sites are numbered by element in the order of the structure's list, and are given only where an element's atoms differ by 0.05 e or more.", "A Bader charge is not an oxidation state: in a salt it's usually smaller, and in an alloy it also counts how the atoms share the space.", "Our own script averages the atoms' charges, and gives any maximum of the density on a bond between two like atoms of a non-metal or metalloid to those atoms.", "The values leave out spin–orbit coupling."], "caution": "The crystal's structure or ground state is in some doubt; see the notes after the results.", "structure": {"cell": {"a": 16.615, "b": 3.737, "c": 7.603, "beta": 103.9}, "sites": [["Ti", "2a", 0, 0, 0], ["Sn", "4i", 0.3343, 0, 0.6704], ["Se", "4i", 0.1618, 0, 0.0748], ["Se", "4i", 0.1647, 0, 0.5826], ["Se", "4i", 0.4969, 0, 0.2339]], "relaxed_in": "r²SCAN+rVV10", "starting_structure": "a calculated one from the Alexandria database"}, "values": {"mean_charges_e": {"Ti": 1.77, "Sn": 1.38, "Se": -0.76}, "charges_of_unlike_sites_e": {"Se1": -0.75, "Se2": -0.66, "Se3": -0.85}, "mean_basin_volumes_Å3": {"Ti": 9.9, "Sn": 16.3, "Se": 31.1}}, "ground_state": {"method": "r²SCAN+rVV10", "program": "our DFT code", "energy_above_hull_meV_per_atom": 53, "magnetic_order": "none"}, "notes_on_the_results": {"notes": ["The remaining notes are on the crystal's structure and ground state.", "In r²SCAN+rVV10, a gap as narrow as this crystal's is often half the real one, or less."]}, "run_times": {"this_property": ["Our DFT code, r²SCAN+rVV10 single point with Bader charges (9 atoms, 200 k-points): 12 s on 16 vCPUs (AMD EPYC)."]}}